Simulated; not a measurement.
{"property": "XPS core-level shifts at a defect", "host": "monoclinic HfO₂", "formula": "HfO2", "space_group": "P2_1/c", "defect": "Sn on a site of Hf next to an interstitial F", "symbol": "Sn_Hf–F_i(-3)", "charge": -3, "series": ["Core-level shifts of F in monoclinic HfO₂", "Core-level shifts of Sn in monoclinic HfO₂", "Core-level shifts of the host's atoms around a guest on a site of Hf next to an interstitial F in monoclinic HfO₂"], "method": "Every value is calculated by DFT, and not measured, in the plane-wave PAW program VASP 6.6.1. The cell has 144 sites, on a lattice from r²SCAN in our DFT code, with one mean-value k-point, a cutoff of 410 eV and the PAW files F, Hf_sv_GW, O and Sn_d. The start is the lowest state of this charge in an earlier search of many sites, shapes and spins, in r²SCAN and HSE06. Its relaxation is in the meta-GGA r²SCAN, as a closed shell. That state's bonds, charges and core levels are used to choose at most three atoms, within 5.5 Å of the defect. On that structure, r²SCAN, the screened hybrid HSE06 and the GGA PBEsol give each one's binding energy as the difference of two total energies (ΔSCF), without and with a whole core hole. Its electron leaves the cell, the valence electrons relax, and the atoms and the other core electrons are held. The hole has no spin, and there is no spin–orbit coupling. Such an energy holds a constant of the PAW file, so only its shift is given, from a reference in the same supercell. Our own code aligns each cell with the perfect one by its far atoms' core levels, and takes out the potential of a charged defect's images, as Kumagai and Oba's point charges (Phys. Rev. B 89, 195205) in the crystal's calculated static permittivity. Bader charges are from critic2, with the smooth valence density summed in the whole density's basins, so they can differ from all-electron ones. The warm-ups start from neutral atoms' density, which in a charged cell draws a harmless warning from VASP's mixer (BRMIX).", "definitions": "A positive shift is to a higher binding energy. It's that between two peaks of one sample, with one Fermi level, in the limit of few defects. A defect that moves the Fermi level also moves all the peaks together, which isn't counted. A charged defect's own potential is counted, with no screening by free carriers or by a nearby defect of the other sign. The initial-state part is from the Kohn–Sham core level in the ground state, and the screening part is the rest, which is negative where the electrons screen the hole better than at the reference. The final state is the one that an SCF with a closed shell reached, and there are no satellites, widths or intensities. Few atoms lie beside a dilute defect, so a shift doesn't show that its peak could be seen. A small v is a vacancy.", "lab_check": "This method missed its lab check, whose mark was a mean miss of 25%. On 36 shifts of a host's atom with one or two known bonds changed, r²SCAN's mean miss was 0.63 eV, or 56% of the measured shifts' mean size (59% in HSE06 and 52% in PBEsol). Of the 34 that were measured at 0.3 eV or more, it gave 33 the right sign and 1 almost no shift, but it gave the smaller shift of Si–H in silicon the wrong sign. All are lines of O, C, Si, Ge or As, so no metal's line was checked, and none was measured at a lone defect in a bulk crystal. They are of the same bond at a surface, at an interface or in a film, where its strain, screening and charge differ. Our shift was too large in 13 of the 14 where our defect was charged (mostly O–H), and too small in 15 of the 22 where it was neutral. On 6 shifts between two forms of a guest, mostly in heavily doped or implanted samples, r²SCAN's mean miss was 2.55 eV (89%), with every sign right. Most of that miss is from two shifts in SiO₂ between forms of opposite charge, which it made about 2.5 times too large.", "known_error": "In our tests in r²SCAN, a cell about twice as large moved 35 shifts at 16 charged defects by a mean 0.02 eV (1.5% of their mean size) and at most 0.08, and 12 shifts at 6 neutral ones by a mean 0.04 eV (6%) and at most 0.15, at a deep defect in silicon. A cutoff of 600 eV with harder PAW files for the light elements moved 20 shifts by a mean 0.01 eV (0.7%). Like atoms' core levels in the perfect cells differ by up to 0.04 eV, and mostly by under 0.01, so a shift of under 0.1 eV means little. Searching 61 defects again, with three times the random moves, found a lower state at 7 of their 183 stable charges (4%).", "notes": ["A list of an atom's neighbours stops at twelve or fourteen, and may skip mere contacts, so more atoms can lie within its range of lengths."], "lines": [{"line": "F 1s", "atom": "F1", "which": "the defect's own F", "neighbours_in_r²SCAN": "3 Hf at 2.19 to 2.73 Å, 8 O at 2.33 to 2.82 Å and 1 Sn at 2.52 Å", "Bader_charge_in_r²SCAN_e": -0.81, "against": "the line of F_O(+1) in the same crystal", "shift_eV": {"r²SCAN": -2.56, "HSE06": -2.62, "PBEsol": -2.42}, "agreement_between_methods": "The three methods agree on the sign. They span 0.20 eV, or 8% of their mean size.", "parts_in_r²SCAN_eV": {"initial_state": -2.27, "screening": -0.29}, "alignment_and_images_included_in_r²SCAN_eV": -0.64, "reference_sites_in_r²SCAN": [{"neighbours": "3 Hf at 2.15 to 2.28 Å and 6 O at 2.48 to 2.77 Å", "Bader_charge_e": -0.79}]}, {"line": "Sn 3d", "atom": "Sn2", "which": "the defect's own Sn", "neighbours_in_r²SCAN": "7 O at 2.23 to 2.63 Å and 1 F at 2.52 Å", "Bader_charge_in_r²SCAN_e": 1.54, "against": "the line of Sn_Hf(0) in the same crystal", "shift_eV": {"r²SCAN": -2.28, "HSE06": -2.37, "PBEsol": -2.11}, "agreement_between_methods": "The three methods agree on the sign. They span 0.26 eV, or 12% of their mean size.", "parts_in_r²SCAN_eV": {"initial_state": -2.16, "screening": -0.12}, "alignment_and_images_included_in_r²SCAN_eV": -0.48, "reference_sites_in_r²SCAN": [{"neighbours": "7 O at 2.04 to 2.39 Å", "Bader_charge_e": 2.56}]}, {"line": "O 1s", "atom": "O7", "which": "the O whose bonds the defect changes most, or one of several such, which is on or near a site of its own, 2.3 Å from the nearest part of the defect", "neighbours_in_r²SCAN": "3 Hf at 1.99 to 2.89 Å, 1 Sn at 2.32 Å, 1 F at 2.39 Å and 1 O at 2.40 Å", "Bader_charge_in_r²SCAN_e": -1.28, "against": "the line of O on the same kind of site in the perfect crystal", "shift_eV": {"r²SCAN": -1.45, "HSE06": -1.48, "PBEsol": -1.37}, "shift_from_the_mean_line_of_all_its_sites_eV": {"r²SCAN": -1.69, "HSE06": -1.74, "PBEsol": -1.61}, "agreement_between_methods": "The three methods agree on the sign. They span 0.11 eV, or 8% of their mean size.", "parts_in_r²SCAN_eV": {"initial_state": -1.2, "screening": -0.25}, "alignment_and_images_included_in_r²SCAN_eV": -0.44, "reference_sites_in_r²SCAN": [{"share": 0.5, "neighbours": "4 Hf at 2.14 to 2.25 Å", "Bader_charge_e": -1.35, "shift_from_the_mean_eV": 0.24}, {"is_this_atom's": true, "share": 0.5, "neighbours": "3 Hf at 2.04 to 2.14 Å", "Bader_charge_e": -1.29, "shift_from_the_mean_eV": -0.24}]}], "structure_in_r²SCAN": {"shape": "One F lies between the sites, with 3 Hf at 2.19 to 2.73 Å, 8 O at 2.33 to 2.82 Å and 1 Sn at 2.52 Å. One Sn lies on a 7-fold site of Hf, with 7 O at 2.23 to 2.63 Å and 1 F at 2.52 Å. Those two atoms are 2.52 Å apart. Of the host's other atoms, these have drawn together: Hf–O from 3.73 to 2.89 Å.", "largest_force_eV_per_Å": 0.02, "triplet_above_the_closed_shell_at_this_structure_and_k_point_eV": 2.43, "nearest_and_most_shifted_atoms": {"columns": "atom, x, y and z (Å from the defect's middle), Bader charge (e), and initial-state shift (eV; F 1s, Hf 4f, O 1s and Sn 3d) from its own site in the perfect crystal, or for one of the defect's own atoms from its reference", "rows": ["F1 -1.167 -0.167 0.442 -0.81 -2.27", "Sn2 1.168 0.167 -0.442 +1.54 -2.16", "Hf3 -1.488 -2.295 0.014 +2.64 -0.58", "Hf4 -1.934 -0.171 2.522 +2.66 -0.36", "O5 0.236 2.068 0.262 -1.27 -1.02", "O6 0.507 0.976 -2.418 -1.29 -0.68", "O7 -0.205 -1.505 -1.287 -1.28 -1.20", "O8 -2.716 1.391 1.227 -1.33 -0.64", "O9 -0.871 -1.877 2.058 -1.30 -0.67", "O10 -3.223 -1.246 0.996 -1.35 -0.75", "O11 2.131 -1.414 1.178 -1.33 -0.94", "O12 2.624 -1.421 -1.731 -1.32 -0.81", "O13 3.051 1.478 -1.548 -1.35 -0.89", "O14 2.616 1.432 1.360 -1.34 -0.99", "O15 -2.184 1.399 -1.427 -1.35 -0.59", "Hf16 -3.725 0.274 -0.415 +2.65 -0.45", "O17 0.201 -1.496 -3.648 -1.27 -0.71"]}, "references": {"F_O(+1)": "One F lies on a 3-fold site of O, with 3 Hf at 2.15 to 2.28 Å and 6 O at 2.48 to 2.77 Å. The site of O that holds F is of kind 2 of 2, which has 3 Hf at 2.04 to 2.14 Å in the perfect crystal.", "Sn_Hf(0)": "One Sn lies on a 7-fold site of Hf, with 7 O at 2.04 to 2.39 Å."}, "primitive_cell_Å": ["5.1136 0.0000 -0.0068", "0.0000 5.1816 0.0000", "-0.8647 0.0000 5.2237"], "supercell_matrix": [[-1, 2, -1], [1, 2, 1], [2, -1, -1]], "nearest_image_Å": 12.4}, "run_times": ["r²SCAN relaxation in VASP, with core levels and a triplet's single point, 2 runs (144 to 145 atoms): 733 to 1,025 s each on 16 vCPUs (AMD EPYC).", "r²SCAN relaxation of the perfect cell in VASP, with core levels and Bader charges (144 atoms): 341 s on 16 vCPUs (AMD EPYC).", "r²SCAN relaxation in VASP, with core levels, a triplet's single point and Bader charges (144 atoms): 707 s on 16 vCPUs (AMD EPYC).", "r²SCAN single point in VASP, and its Bader charges in critic2, 4 runs (144 to 145 atoms): 232 to 326 s each on 16 vCPUs (AMD EPYC, Intel Xeon).", "r²SCAN single points without a core hole and with each, in VASP, from a semilocal warm-up, 4 runs (144 to 145 atoms): 508 to 891 s each on 16 vCPUs (AMD EPYC).", "HSE06 single point without a core hole, in VASP, from a semilocal warm-up, 4 runs (144 to 145 atoms): 1,096 to 1,950 s each on 16 vCPUs (AMD EPYC, Intel Xeon).", "HSE06 single point with a core hole, in VASP, from a semilocal warm-up, 7 runs (144 to 145 atoms): 1,254 to 2,003 s each on 16 vCPUs (AMD EPYC, Intel Xeon).", "PBEsol single points without a core hole and with each, in VASP, from a semilocal warm-up, 4 runs (144 to 145 atoms): 199 to 549 s each on 16 vCPUs (AMD EPYC).", "PBEsol single point without a core hole, in VASP, from a semilocal warm-up (144 atoms): 222 s on 16 vCPUs (AMD EPYC)."]}